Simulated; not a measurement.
{"formula": "CoRu3Ir12", "space_group": "P4/mmm", "property": "orbital make-up of the electronic states", "method": {"name": "r²SCAN, with Löwdin's projections of the states", "program": "our DFT code", "known_error": "In our tests on 61 crystals, our DFT code and VASP agreed within 0.05 eV on a centre and 1 point on a share nine times in ten, but another choice of orbitals often changes a share by 10 to 60% of itself, and typically moves a centre by 0.1 eV, or by 0.3 for an early metal's d and 0.7 for a metal's p."}, "notes": ["Our DFT code projects the states on free atoms' orbitals, made orthogonal by Löwdin's method, and our own script averages over energy, so counts and shares are approximate.", "A shell's centre is the mean energy of the middle 80% of its filled states, over all its element's atoms, and its marks are the means around their 10% and 90% points. Its count includes its share of the bonds, so a formally empty shell has one too.", "Energies are from the Fermi level, and states are counted down to −12 eV. A shell may have gaps between its marks, so its centre is a mean and needn't be a level. Weight in a distant band can pull a mark far out, and the centre too.", "Densities of states are of both spins, and are converged to about 5%, except beside narrow peaks and in dips. Those at the Fermi level are averaged over about 0.1 eV, so beside a steep edge they take in its tail.", "The rest of the states lies in shells that aren't named, such as most elements' outer s, or in no orbital, as between the atoms. Most metals' empty p shells aren't projected on, so their neighbours' counts and shares take in part of that weight.", "These states are calculated without spin–orbit coupling, which would split Ir 5d.", "The remaining notes are on the crystal's structure and ground state.", "r²SCAN puts the magnetic metals Cr, Fe and Co too low in energy beside many of their compounds, so one that has been made can seem unstable, most of all where that element is among its competing phases.", "r²SCAN can give a metal moments that are too large, or that the real one lacks, and can choose the wrong order."], "structure": {"cell": {"a": 3.818, "c": 15.263}, "sites": [["Co", "1a", 0, 0, 0], ["Ru", "1b", 0, 0, 0.5], ["Ru", "2g", 0, 0, 0.2461], ["Ir", "1c", 0.5, 0.5, 0], ["Ir", "1d", 0.5, 0.5, 0.5], ["Ir", "2h", 0.5, 0.5, 0.2499], ["Ir", "4i", 0, 0.5, 0.124], ["Ir", "4i", 0, 0.5, 0.3745]], "relaxed_in": "r²SCAN", "starting_structure": "a calculated one from the Alexandria database"}, "values": {"filled_shells": {"Co 3d": {"electrons_per_atom": 7.6, "centre_eV": -2.76, "lower_mark_eV": -5.2, "upper_mark_eV": -0.6}, "Ru 4d": {"electrons_per_atom": 7.2, "centre_eV": -3.4, "lower_mark_eV": -6.7, "upper_mark_eV": -0.7}, "Ir 5d": {"electrons_per_atom": 7.8, "centre_eV": -3.91, "lower_mark_eV": -6.7, "upper_mark_eV": -1.0}}, "states_at_the_fermi_level_per_eV_per_atom": 0.8, "mean_states_per_eV_per_atom_in_ranges_from_the_fermi_level": {"−1.5 to 0 eV": 0.97, "−0.3 to 0 eV": 0.82, "0 to 0.3 eV": 0.88, "0 to 1.5 eV": 1.11}, "shares_at_the_fermi_level_percent": {"Ir 5d": 64, "Ru 4d": 24, "Co 3d": 6, "the rest": 6}, "states_at_the_fermi_level_per_eV_per_atom_of_its_element": {"Co 3d": 0.83, "Ru 4d": 1.01, "Ir 5d": 0.69}}, "ground_state": {"method": "r²SCAN", "program": "our DFT code", "energy_above_hull_meV_per_atom": 10, "magnetic_order": "antiferromagnetic"}, "notes_on_the_results": {"notes": ["Within 1.5 eV of the Fermi level the density of states, per eV and atom and averaged over about 0.1 eV, is highest (1.51) at +1.05 eV. Within 1.5 eV of the Fermi level it is lowest (0.80) at the Fermi level."]}, "run_times": {"this_property": ["Our DFT code, r²SCAN single point with density of states (32 atoms, 225 k-points, 1,377-point k-mesh for the density of states, spin-polarised): 16 min on 16 vCPUs (Intel Xeon)."]}}